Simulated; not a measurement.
{"formula": "SrRhTeO6", "space_group": "P-31c", "property": "effective masses", "method": {"name": "r²SCAN without spin–orbit coupling or phonons, as the bare bands' conductivity masses, averaged over each edge's carriers at 300 K", "program": "The DFT code and BoltzTraP2 26.3.1"}, "notes": ["A carrier's mass is the harmonic mean over directions.", "The distance to the next band is the least at one k-point, among the states within 0.1 eV of the edge.", "The masses are averaged over magnetic domains.", "A density-of-states mass is that of one band with both spins which would hold as many carriers.", "Spin–orbit coupling on its heavy atoms can change the masses markedly.", "The moments are held in their order, which a real crystal may have lost at 300 K. Another order, even of nearly the same energy, can halve or double a heavy mass.", "The remaining notes are on the crystal's structure and ground state.", "The magnetic orders were compared without spin–orbit coupling, which is strong on Rh, and can change which is lowest.", "r²SCAN can choose the wrong magnetic order, or give one to a crystal that really has none."], "caution": "Some of these results are doubtful; see the notes after them.", "values": {"electron_mass_mₑ": 6.1, "electron_masses_by_direction_mₑ": {"in the ab plane": 5.2, "along c": 9.3}, "electron_density_of_states_mass_mₑ": 3.1, "effective_density_of_conduction_states_at_300_K_per_cm3": 1.4e+20, "conduction_bottom_at": "Γ", "distance_to_the_next_conduction_band_of_its_spin_eV": 0.0, "distance_to_the_conduction_bottom_of_the_other_spin_eV": 2.08, "hole_mass_mₑ": 5.0, "hole_masses_by_direction_mₑ": {"in the ab plane": 3.9, "along c": 12}, "hole_density_of_states_mass_mₑ": 3.3, "effective_density_of_valence_states_at_300_K_per_cm3": 1.5e+20, "valence_top_at": "M", "distance_to_the_next_valence_band_of_its_spin_eV": 0.0, "distance_to_the_valence_top_of_the_other_spin_eV": 0.23}, "structure": {"cell": {"a": 5.209, "c": 10.8}, "sites": [["Sr", "2b", 0, 0, 0], ["Rh", "2c", "1/3", "2/3", 0.25], ["Te", "2d", "2/3", "1/3", 0.25], ["O", "12i", 0.0073, 0.3778, 0.6494]], "relaxed_in": "r²SCAN", "starting_structure": "a calculated one from the Alexandria database"}, "ground_state": {"method": "r²SCAN", "program": "dft", "energy_above_hull_meV_per_atom": 9, "magnetic_order": "ferromagnetic", "kind_of_order_is_decided_in_this_method": false}, "notes_on_the_results": {"notes": ["The gap of these bands, 0.32 eV, is well under HSE06's, 1.80, but HSE06 can overstate the gaps of such compounds, so either may be the nearer.", "The real crystal may be a metal, without these band edges.", "The remaining notes are on the crystal's structure and ground state.", "The magnetic order is undecided, since the lowest states are too close to rank with confidence.", "The gap depends on the order: in r²SCAN and on the same k-points, another state, with opposed spins and no net moment, has a gap that is 0.10 eV wider.", "A distortion to a lower symmetry strains the crystal by up to 1.5% and shifts atoms by up to 0.04 Å, which is averaged out in the structure that is given.", "Without a U, the gap in r²SCAN of a compound with moments on an open d shell can be several times too narrow."], "on_the_method": {"known_error": "We have no test on magnets or on bands as narrow as its electrons' and holes', whose masses depend strongly on the functional, and whose real carriers often hop as small polarons."}}, "run_times": {"this_property": ["r²SCAN single point with band energies, 5 runs (18 atoms, 147 k-points, spin-polarised): from 22 s (bands at 60 k-points) to 42 s (bands at 320 k-points) on 16 vCPUs (AMD EPYC), summing to 2.9 min.", "BoltzTraP2, band interpolation and Boltzmann transport (18 atoms, 10 bands, 424 irreducible k-points): 6 s on 4 vCPUs (AMD EPYC).", "Together these used 46 vCPU-minutes."]}}